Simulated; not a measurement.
{"formula": "Tl3PdF6", "space_group": "I4/m", "property": "relaxed structure and formation energy", "method": {"name": "r²SCAN", "program": "our DFT code", "known_error": "On oxides and halides in our tests, it missed measured formation enthalpies by 0.07 eV per atom and volumes by 1% on average. Its competing phases and elements may have used any of our builds. Put on one zero, their energies agreed within 0.13 meV per atom in nine of ten, but about one magnetic run in fifty ended in another state."}, "notes": ["A learned potential took the relaxation's first steps, and DFT finished it. No distortion of lower symmetry was looked for, except any that an order of spins or orbitals brings, so the crystal may be unstable against one.", "The values with spin–orbit coupling rest on a further run, with no atom moved and the spins started along c. All the others leave it out. In our tests on six compounds, our DFT code and VASP differed by 0.01 eV per atom on average in the coupling's effect on the formation energy.", "The hull is built from a list of measured and predicted phases of these elements, in the same method. Most of those were relaxed by a learned potential and then loosely by DFT, which in a few left the potential's cell as it was.", "In our tests the cohesive energies of 22 transition metals missed by 0.4 eV per atom on average, and a compound carries its elements' errors in proportion.", "Without spin–orbit coupling, which lowers free atoms of Tl, Pb, Bi and Po, the cohesive energy is too high.", "A label such as Tl1 counts that element's sites, in the structure's order.", "The formation energy is relative to hcp Tl, fcc Pd (ferromagnetic in r²SCAN, unlike the real metal; the moments lower that metal by about 10 meV per Pd atom) and F₂ molecules.", "Our list of phases has no other structure of this formula, so none was compared.", "Its gap is called direct or indirect in the zone of the magnetic cell, which is twice as large as the crystal's primitive cell and folds its bands.", "r²SCAN can choose the wrong magnetic order, or give one to a crystal that really has none."], "caution": "Some of these results are doubtful; see the notes after them.", "values": {"formation_energy_eV_per_atom": -1.776, "energy_above_hull_meV_per_atom": 57, "cohesive_energy_eV_per_atom": 3.34, "band_gap_eV": 0.69, "gap_is_direct": false, "least_direct_gap_eV": 0.77, "density_g_per_cm3": 7.52, "volume_Å3_per_atom": 18.41, "magnetic_order": "antiferromagnetic", "kind_of_order_is_decided_in_this_method": true, "net_moment_μB_per_formula_unit": 0.0, "formation_energy_with_spin_orbit_eV_per_atom": -1.719, "band_gap_with_spin_orbit_eV": 0.68, "dimensions_of_bonding": 3, "is_polar": false, "nearest_neighbours_Å": {"Pd–F": 1.97, "Tl–F": 2.59}, "neighbours": {"Tl1": "6 F (2 at 2.59 and 4 at 2.63 Å) [TlF₆ octahedron]", "Tl2": "8 F (4 at 2.85 and 4 at 3.11 Å)", "Pd": "6 F (4 at 1.97 and 2 at 2.20 Å)", "F1": "1 Pd at 2.20 Å and 5 Tl (1 at 2.59 and 4 at 3.11 Å)", "F2": "1 Pd at 1.97 Å and 3 Tl (1 at 2.63 and 2 at 2.85 Å)"}, "shortest_distances_of_other_pairs_Å": {"Tl–Tl": 3.92, "Tl–Pd": 3.92}, "lowest_mixture_of_other_formulas": [{"formula": "Tl3F5", "space_group": "Pnma", "share_of_atoms": 0.6, "formation_energy_eV_per_atom": -2.007, "structure_is_from": "Alexandria"}, {"formula": "TlPdF3", "space_group": "Pm-3m", "share_of_atoms": 0.375, "formation_energy_eV_per_atom": -1.678, "structure_is_from": "the Materials Project"}, {"formula": "Pd", "share_of_atoms": 0.025}], "energy_above_that_mixture_meV_per_atom": 57}, "structure": {"cell": {"a": 6.2, "c": 9.577}, "sites": [["Tl", "2a", 0, 0, 0], ["Tl", "4d", 0, 0.5, 0.25], ["Pd", "2b", 0, 0, 0.5], ["F", "4e", 0, 0, 0.2707], ["F", "8h", 0.211, 0.3685, 0]], "relaxed_in": "r²SCAN", "before_relaxation": {"source": "a calculated one from the Open Quantum Materials Database", "space_group": "I4/m", "cell": {"a": 6.09, "c": 9.205}, "sites": [["Tl", "2a", 0, 0, 0], ["Tl", "4d", 0, 0.5, 0.25], ["Pd", "2b", 0, 0, 0.5], ["F", "4e", 0, 0, 0.26], ["F", "8h", 0.2054, 0.3462, 0]]}}, "notes_on_the_results": {"notes": ["Through its 6 F, Tl1 shares edges with 8 Tl, and corners with 6 Pd. Through its 8 F, Tl2 shares edges with 10 Tl and 4 Pd, and corners with 4 Tl. Through its 6 F, Pd shares edges with 8 Tl, and corners with 6 Tl.", "Without a U, the gap in r²SCAN of a compound with moments on an open d shell can be several times too narrow."]}, "run_times": {"relaxation_and_ground_state": ["The learned potential PET-MAD, first guess at the structure, which DFT may not use (10 atoms): 10 s on 4 vCPUs (Intel Xeon).", "Our DFT code, r²SCAN single point, 6 runs: from 7 s (10 atoms, 4×4×4 k-mesh, light settings) to 21 s (20 atoms, 32 k-points, spin-polarised, light settings) on 4 vCPUs (Intel Xeon), summing to 85 s.", "Our DFT code, r²SCAN single point (20 atoms, 32 k-points, spin-polarised, light settings): 13 s on 16 vCPUs (Intel Xeon).", "Our DFT code, r²SCAN relaxation, 3 runs (spin-polarised): from 16 s (10 atoms, 6×6×6 k-mesh, 12 steps) to 40 s (20 atoms, 108 k-points, 4 steps) on 16 vCPUs (Intel Xeon), summing to 76 s.", "Our DFT code, r²SCAN single point with band energies, 4 runs (20 atoms, spin-polarised): from 11 s (108 k-points, bands at 30 k-points) to 21 s (108 k-points, bands at 227 k-points) on 16 vCPUs, summing to 56 s.", "Our DFT code, r²SCAN+SOC single point with band energies (20 atoms, 32 k-points, bands at 15 k-points): 2.4 min on 16 vCPUs (Intel Xeon).", "Together these used 83 vCPU-minutes."]}}